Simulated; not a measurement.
{"formula": "Ca2FeIr4Si3", "space_group": "P-4m2", "property": "Mössbauer parameters", "of": {"nucleus": "193Ir"}, "method": {"name": "r²SCAN", "program": "dft", "known_error": "These runs use the DFT code's usual PAW data, as the ground state did."}, "notes": ["The hyperfine field rests on the calculated magnetic order, leaves out its orbital and dipolar parts, which can be as large, and isn't given as a value. It has hardly been tested at this nucleus, and may be several times off.", "Spin–orbit coupling is left out, which can move the gradients at and beside Ir. In our tests it moved some heavy elements' by next to nothing, and Bi's in Bi₂Se₃ by over half.", "The gradients are those of the magnetic state, whose order, uneven filling of the orbitals or slight distortion can give a site a gradient or an asymmetry that the structure's symmetry forbids.", "The remaining notes are on the crystal's structure and ground state.", "r²SCAN can give a metal moments that are too large, or that the real one lacks, and can choose the wrong order."], "values": {"sites": {"Ir1": {"isomer_shift_mm_per_s": 0.12, "quadrupole_splitting_mm_per_s": 3.36, "Vzz_1e21_V_per_m2": 21.8, "asymmetry": 0, "Vzz_axis": "along c", "contact_hyperfine_field_T": null}, "Ir2": {"isomer_shift_mm_per_s": 0.12, "quadrupole_splitting_mm_per_s": 2.99, "Vzz_1e21_V_per_m2": 19.4, "asymmetry": 0, "Vzz_axis": "along c", "contact_hyperfine_field_T": null}, "Ir3": {"isomer_shift_mm_per_s": 1.53, "quadrupole_splitting_mm_per_s": -2.79, "Vzz_1e21_V_per_m2": -17.9, "asymmetry": 0.29, "Vzz_axis": "along c (towards a neighbouring Si)", "contact_hyperfine_field_T": null}}, "mean_isomer_shift_mm_per_s": 0.82}, "structure": {"cell": {"a": 4.115, "c": 9.905}, "sites": [["Ca", "2g", 0, 0.5, 0.2516], ["Fe", "1a", 0, 0, 0], ["Ir", "1c", 0.5, 0.5, 0.5], ["Ir", "1d", 0, 0, 0.5], ["Ir", "2g", 0, 0.5, 0.8688], ["Si", "1b", 0.5, 0.5, 0], ["Si", "2g", 0, 0.5, 0.6265]], "relaxed_in": "r²SCAN", "starting_structure": "a calculated one from the Alexandria database"}, "ground_state": {"method": "r²SCAN", "program": "dft", "energy_above_hull_meV_per_atom": 0, "magnetic_order": "antiferromagnetic"}, "notes_on_the_results": {"notes": ["The parameters are for atoms at rest. Velocities are for the γ ray of 73 keV. The splitting has the sign of eQVzz, for the ground level's tabulated quadrupole moment Q of +751 mb (Stone, IAEA, INDC(NDS)-0833, 2021). A site's number counts its element's sites in the structure's order.", "At Ir1 the calculation gives a contact hyperfine field of zero.", "At Ir2 the calculation gives a contact hyperfine field of zero.", "At Ir3 the calculation gives a contact hyperfine field of zero.", "By Löwdin's projections in the DFT code, Ir1's d orbitals hold 8.14 electrons, and dxy + dx²−y² − (dxz + dyz)/2 − dz² is −0.25, with z along the axis of Vzz; Ir2's d orbitals hold 8.14 electrons, and dxy + dx²−y² − (dxz + dyz)/2 − dz² is −0.26, with z along the axis of Vzz; Ir3's d orbitals hold 8.20 electrons, and dxy + dx²−y² − (dxz + dyz)/2 − dz² is +0.08, with z along the axis of Vzz. These counts move charge from anions to cations, so they compare only between sites with like neighbours, and to about 0.03 electron. A positive imbalance makes Vzz more positive, but uneven p orbitals, which aren't counted, often outweigh it.", "The isomer shift is against Ir metal, from the density at the nucleus by a straight line that is fitted to the measured shifts of 7 sites. So few sites make the known error itself unsure, and five of them are complex ions, which we calculated in salts of our own choice."]}, "run_times": {"this_property": ["r²SCAN single point with electric field gradients (20 atoms, 576 k-points, spin-polarised): 1.9 min on 16 vCPUs (Intel Xeon).", "r²SCAN single point with electric field gradients on a coarser k-mesh as a check (20 atoms, 288 k-points, spin-polarised): 4.2 min on 4 vCPUs (Intel Xeon).", "r²SCAN single point (20 atoms, 288 k-points, spin-polarised): 65 s on 16 vCPUs (AMD EPYC).", "Together these used 64 vCPU-minutes."]}}